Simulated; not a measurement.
{"formula": "NaLiS", "space_group": "P4/nmm", "property": "electric field gradients and quadrupole couplings", "method": {"name": "r²SCAN", "program": "dft", "known_error": "In our tests on 74 crystals, 83 quadrupole couplings of various elements lay typically 10% from the measured ones, and within 25% four times in five, though small ones can be far off."}, "notes": ["The gradients are for atoms at rest. Vzz is the tensor's principal value of largest size. A coupling is the size of eQVzz/h, for the isotope's tabulated quadrupole moment Q (Stone, IAEA, INDC(NDS)-0833, 2021).", "The remaining notes are on the crystal's structure and ground state.", "The gap in r²SCAN is typically 20 to 30% too narrow, by our tests."], "values": {"sites": {"Na": {"Vzz_1e21_V_per_m2": 0.077, "asymmetry": 0.0, "Vzz_axis": "along c (towards a neighbouring S)", "isotope": "23Na", "quadrupole_coupling_size_MHz": 0.194, "highest_NQR_line_MHz": 0.097}, "Li": {"Vzz_1e21_V_per_m2": 0.0}, "S": {"Vzz_1e21_V_per_m2": 0.85, "asymmetry": 0.0, "isotope": "33S", "quadrupole_coupling_size_MHz": 1.42, "highest_NQR_line_MHz": 0.711}}}, "structure": {"origin_choice": 2, "cell": {"a": 4.011, "c": 6.495}, "sites": [["Na", "2c", 0.25, 0.25, 0.3509], ["Li", "2a", 0.75, 0.25, 0], ["S", "2c", 0.25, 0.25, 0.783]], "relaxed_in": "r²SCAN", "starting_structure": "a calculated one from the Materials Project"}, "ground_state": {"method": "r²SCAN", "program": "dft", "energy_above_hull_meV_per_atom": 0, "magnetic_order": "none"}, "notes_on_the_results": {"notes": ["At Li, Vzz is under 0.005 in size, and is counted as zero."]}, "run_times": {"this_property": ["r²SCAN single point with electric field gradients (6 atoms, 384 k-points): 4 s on 4 vCPUs (AMD EPYC)."]}}